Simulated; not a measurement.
{"formula": "C16H16ClNO3S", "space_group": "P2_1", "property": "Bader charges", "method": {"name": "r²SCAN+rVV10, with Bader's analysis of the density", "program": "our DFT code", "known_error": "In our tests on over 100 crystals, our DFT code's and VASP's mean charges of an element differed by 0.01 e in the median, and by about 0.3 e at most, in perchlorates, where our DFT code's match a calculation with all the electrons."}, "notes": ["Sites are numbered by element in the order of the structure's list, and are given only where an element's atoms differ by 0.05 e or more.", "A Bader charge is not an oxidation state: in a salt it's usually smaller, and in an alloy it also counts how the atoms share the space.", "Our own script averages the atoms' charges, and gives any maximum of the density on a bond between two like atoms of a non-metal or metalloid to those atoms.", "The remaining notes are on the crystal's structure and ground state.", "In a crystal of molecules, the gap in r²SCAN+rVV10 was typically 35 to 45% narrower than by G₀W₀ in our tests."], "structure": {"cell": {"a": 6.48, "b": 14.997, "c": 8.015, "beta": 103.96}, "sites": [["C", "2a", 0.0696, 0, 0.23], ["C", "2a", 0.0732, 0.6316, 0.0187], ["C", "2a", 0.0811, 0.852, 0.6116], ["C", "2a", 0.0948, 0.0769, 0.968], ["C", "2a", 0.0927, 0.3068, 0.3292], ["C", "2a", 0.1023, 0.5548, 0.7625], ["C", "2a", 0.1178, 0.3288, 0.6818], ["C", "2a", 0.1535, 0.3214, 0.1837], ["C", "2a", 0.1587, 0.9371, 0.3777], ["C", "2a", 0.1636, 0.0114, 0.0918], ["C", "2a", 0.1746, 0.6198, 0.8858], ["C", "2a", 0.2184, 0.2406, 0.4506], ["C", "2a", 0.3016, 0.9938, 0.5175], ["C", "2a", 0.3015, 0.2848, 0.6261], ["C", "2a", 0.3372, 0.2693, 0.1655], ["C", "2a", 0.3447, 0.5249, 0.34], ["H", "2a", 0.0042, 0.2772, 0.7026], ["H", "2a", 0.0798, 0.3684, 0.0842], ["H", "2a", 0.1265, 0.6837, 0.1132], ["H", "2a", 0.1168, 0.184, 0.4644], ["H", "2a", 0.1561, 0.9021, 0.7052], ["H", "2a", 0.1729, 0.0843, 0.8636], ["H", "2a", 0.1784, 0.5447, 0.6574], ["H", "2a", 0.1792, 0.3625, 0.8043], ["H", "2a", 0.2032, 0.802, 0.6016], ["H", "2a", 0.1888, 0.506, 0.356], ["H", "2a", 0.2601, 0.887, 0.337], ["H", "2a", 0.3085, 0.662, 0.8798], ["H", "2a", 0.3761, 0.2357, 0.7223], ["H", "2a", 0.372, 0.5961, 0.3615], ["H", "2a", 0.3637, 0.5075, 0.2126], ["H", "2a", 0.4185, 0.3355, 0.616], ["O", "2a", 0.2379, 0.0495, 0.6025], ["O", "2a", 0.4251, 0.2713, 0.0478], ["O", "2a", 0.5056, 0.9749, 0.5314], ["N", "2a", 0.0084, 0.3947, 0.5561], ["S", "2a", 0.4227, 0.1993, 0.3519], ["Cl", "2a", 0.3716, 0.9426, 0.0681]], "relaxed_in": "r²SCAN+rVV10", "starting_structure": "a measured one from the Crystallography Open Database"}, "values": {"mean_charges_e": {"C": 0.24, "H": 0.06, "O": -1.2, "N": -1.03, "S": 0.01, "Cl": -0.24}, "charges_of_unlike_sites_e": {"C1": -0.01, "C2": -0.03, "C3": 0.32, "C4": 0.0, "C5": -0.03, "C6": -0.03, "C7": 0.34, "C8": -0.01, "C9": 0.37, "C10": 0.02, "C11": -0.03, "C12": -0.09, "C13": 1.66, "C14": 0.03, "C15": 0.95, "C16": 0.4, "H1": -0.02, "H2": 0.09, "H3": 0.04, "H4": 0.1, "H5": 0.06, "H6": 0.11, "H7": 0.08, "H8": 0.05, "H9": 0.04, "H10": 0.08, "H11": 0.05, "H12": 0.09, "H13": 0.05, "H14": 0.05, "H15": 0.06, "H16": 0.04, "O1": -1.24, "O2": -1.2, "O3": -1.15}, "mean_basin_volumes_Å3": {"C": 8.9, "H": 6.6, "O": 16.9, "N": 10.5, "S": 26.6, "Cl": 30.7}}, "ground_state": {"method": "r²SCAN+rVV10", "program": "our DFT code", "energy_above_hull_meV_per_atom": 238, "magnetic_order": "none"}, "notes_on_the_results": {"notes": ["The basins leave out 3% of the cell, where the density is under 0.001 electrons per bohr³.", "The remaining notes are on the crystal's structure and ground state.", "Its volume ends 5% smaller than in the measured structure from which it began. The calculation leaves out thermal and zero-point expansion."]}, "run_times": {"this_property": ["Our DFT code, r²SCAN+rVV10 single point with Bader charges (76 atoms, 60 k-points): 81 s on 16 vCPUs (Intel Xeon)."]}}